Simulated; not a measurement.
{"film": "amorphous ZnSnO₃", "guest": "Sn", "charge": "+4", "method": "Plane-wave PAW DFT in our DFT code, at Γ, in fixed periodic cells with one added atom of the guest. Many starts were proposed by a learned potential, and r²SCAN found every structure here, with a cutoff of 330 eV, coarse grids and a held total spin. Energies are single points at those structures, with a free spin and the program's search for lower electronic states, in r²SCAN, r²SCAN+rVV10 and PBEsol at 570 eV, and in HSE06 and DD-PBE0 at 510 eV. (The cutoffs are smooth, and the program's warnings quote their upper ends, 10% higher.) Another method may prefer another site, spin or path than r²SCAN's. DD-PBE0 is PBE0 with 1/ε∞ of exact exchange, here 0.24. A full shell with a wide gap was tested for a magnetic state only in r²SCAN. There is no spin–orbit coupling, and no thermal or zero-point term. A cell's highest filled and lowest empty Kohn–Sham levels are given where they lie at the guest, shifted for its images, which can put them outside the gap.", "cells": "The film is modelled by 6 periodic cells, with no surface, which were chosen from 8 for a low energy and a wide gap. First the learned potential PET-MAD-S 1.6 quenched them from the melt at a median rate of about 60 K/ps, with springs to keep hot anions from pairing. r²SCAN, in an earlier build of our DFT code, then aged each by keeping whichever of over 100 local disturbances lowered it, and r²SCAN+rVV10 relaxed it to zero stress. This record uses 2 of them.", "check_against_measurements": "This film and charge haven't been checked. In the method's main check, which it missed, singly charged ions' barriers in SiO₂ and As₂Se₃ were about a quarter too low. Six looser comparisons were from 56% too low to 31% too high, and four disputed or doubtful measurements were missed by factors of 2 to 9.", "known_errors": "Cells' barriers scatter by a median 21% of their mean. A missed chain leaves a barrier too high, and a missed site too low. Searched twice as hard from another seed, 11 barriers under 2.8 eV moved by a mean of 7% (37% at worst). Higher ones are usually too high: 11 moved by a mean of 12% (39% at worst), mostly downwards. The RPA, at r²SCAN's structures, differed from 113 full shells' barriers by a mean of 4%, and VASP's r²SCAN from 14 barriers by 1%. In cells four times as large, 9 barriers at charge +1 moved by a mean of 1.4%, and 3 other saddles weren't found again. Real films have rarer and deeper traps, and other defects, than a few small cells do.", "film_alone": {"atoms_in_a_cell": {"O": 63, "Sn": 21, "Zn": 21}, "density_g_per_cm3": 6.42, "r²SCAN_permittivity_at_Γ_as_a_median_of_three_cells": {"static": 15.03, "optical": 4.12}, "gap_at_Γ_eV": {"r²SCAN": 1.27, "r²SCAN+rVV10": 1.23, "PBEsol": 0.72, "HSE06": 2.41, "DD-PBE0": 3.04}}, "definitions": "A cell's barrier is the highest top on the lowest chain of hops found that takes the guest from its lowest site to a site at least 10 Å away, and counts from the lowest site. The search, in r²SCAN, pulled the guest from the low sites in many directions, ran elastic bands between some of them, converged the saddles that mattered, and relaxed to both sides of each. The other methods were run only at the first site and r²SCAN's one or two highest tops, so they can miss their own highest. It's that atom's own barrier, with no field and no other defect. The charge is the whole cell's, and the barrier has no correction for its images. The film's strain energy is that of its atoms as they stand, with the guest taken away, over the untouched film. Its lasting change compares the last site with the first, each emptied and relaxed. Two of the film's atoms count as bonded up to 0.33 Å over their covalent radii's sum, unless both are Si, Ge, B or P and they share two or more N, O or C neighbours. A bond is listed as broken or made only if their distance also changes by over 0.5 Å, and a metal's contacts with metals, Si or Ge aren't listed.", "this_charge's_mean_energy_over_the_stablest_at_mid-gap_eV": {"r²SCAN": 0.0, "HSE06": 0.0}, "methods_spread_percent_of_r²SCAN's": 7, "methods_agree_on_the_cells'_order": true, "by_cell": {"cell 1": {"search": "14 paths that a learned potential proposed, 205 pulls and 12 bands met 171 sites and 61 converged saddles, in 11,711 force calls, of which the last 4,784 gained little or nothing.", "r²SCAN": {"lowest_site": {"film's_bonds_changed": {"broken": {"Zn–O": 6}, "made": {"Zn–O": 6}}, "neighbours_Å": "O 1.95, O 2.00, O 2.00, O 2.04, O 2.13", "guest's_Bader_charge_e": 2.58, "cell's_moment_μB": 0, "film's_strain_energy_eV": 7.33, "atoms_within_3.6_Å_of_the_guest_xyz": "O -1.82 0.02 -0.71; O 0.95 1.50 -0.92; O 1.36 -0.54 1.36; O 0.83 -1.52 -1.08; O -1.12 -1.03 1.49; O -0.84 1.85 1.71; Zn -2.44 -1.75 0.17; Sn 0.38 -2.00 2.42; O -1.68 -2.62 -1.47; O 0.35 -0.38 -3.41; O 2.22 2.22 1.49; Zn 0.48 2.27 -2.60; Sn -0.20 -2.17 -2.75; Zn -1.94 0.46 2.93; Sn 2.86 2.08 -0.44"}, "highest_top": {"distance_from_the_lowest_site_Å": 7.3, "film's_bonds_changed_since_then": {"broken": {"Zn–O": 13}, "made": {"Sn–O": 1, "Zn–O": 13}}, "neighbours_Å": "O 1.94, O 2.01, O 2.05, O 2.08, O 2.49, O 2.61", "guest's_Bader_charge_e": 2.46, "cell's_moment_μB": 0, "film's_strain_energy_eV": 8.05, "atoms_within_3.6_Å_of_the_guest_xyz": "O -0.67 -1.72 0.60; O -0.21 1.99 -0.16; O 1.92 -0.63 -0.33; O -1.70 0.18 -1.19; O 0.62 0.19 -2.40; O -1.67 0.60 1.91; O 0.76 -0.07 2.73; Zn 2.32 -0.50 1.62; Sn -0.60 1.77 -2.19; Zn -2.71 1.21 0.26; Zn -1.96 -2.44 -0.80; Zn -1.95 -1.48 2.13; O 2.35 2.07 -1.26; Sn 2.71 0.31 -2.15"}, "hops": [{"top_eV": 1.8, "neighbours_at_the_top_Å": "O 1.96, O 2.02, O 2.05, O 2.08, O 2.12, O 2.29", "next_site_eV": 0.97, "neighbours_there_Å": "O 1.95, O 2.00, O 2.04, O 2.12, O 2.15, O 2.39", "guest_moves_Å": 0.2, "film's_largest_move_Å": 3.6, "lesser_sites_passed": 1}, {"top_eV": 3.53, "neighbours_at_the_top_Å": "O 1.96, O 1.98, O 2.04, O 2.13, O 2.18", "next_site_eV": 2.12, "neighbours_there_Å": "O 1.92, O 1.99, O 2.00, O 2.09, O 2.23", "guest_moves_Å": 1.9, "film's_largest_move_Å": 3.6, "lesser_sites_passed": 1}, {"top_eV": 3.41, "neighbours_at_the_top_Å": "O 1.89, O 1.97, O 2.06, O 2.20, O 2.20, O 2.61", "next_site_eV": 0.25, "neighbours_there_Å": "O 2.01, O 2.03, O 2.09, O 2.13, O 2.14, O 2.21", "guest_moves_Å": 2.5, "film's_largest_move_Å": 3.7, "lesser_sites_passed": 3}, {"top_eV": 3.52, "neighbours_at_the_top_Å": "O 1.89, O 2.03, O 2.04, O 2.20, O 2.29, O 2.43", "next_site_eV": 1.74, "neighbours_there_Å": "O 1.95, O 1.96, O 2.01, O 2.08, O 2.16", "guest_moves_Å": 4.0, "film's_largest_move_Å": 3.7, "lesser_sites_passed": 4}, {"top_eV": 3.17, "neighbours_at_the_top_Å": "O 1.94, O 2.00, O 2.02, O 2.03, O 2.12", "next_site_eV": 2.35, "neighbours_there_Å": "O 1.92, O 1.93, O 1.99, O 2.00", "guest_moves_Å": 0.3, "film's_largest_move_Å": 1.3, "lesser_sites_passed": 3}, {"top_eV": 4.04, "neighbours_at_the_top_Å": "O 1.94, O 2.01, O 2.05, O 2.08, O 2.49, O 2.61", "next_site_eV": 1.8, "neighbours_there_Å": "O 2.00, O 2.01, O 2.02, O 2.06, O 2.07, O 2.61", "guest_moves_Å": 4.6, "film's_largest_move_Å": 3.0, "lesser_sites_passed": 5}], "film's_bonds_changed_at_the_end": {"broken": {"Zn–O": 14}, "made": {"Zn–O": 15}}, "lasting_change_in_the_film_eV": -0.47}}, "cell 2": {"search": "12 paths that a learned potential proposed, 399 pulls and 16 bands met 341 sites and 53 converged saddles, in 27,212 force calls, of which the last 5,702 gained little or nothing. It had gone on from a lower site that was found after it first ended.", "r²SCAN": {"lowest_site": {"film's_bonds_changed": {"broken": {"Sn–O": 8, "Zn–O": 16}, "made": {"Sn–O": 9, "Zn–O": 16}}, "neighbours_Å": "O 2.06, O 2.07, O 2.07, O 2.11, O 2.11, O 2.29", "guest's_Bader_charge_e": 2.54, "cell's_moment_μB": 0, "film's_strain_energy_eV": 6.03, "atoms_within_3.6_Å_of_the_guest_xyz": "O 0.99 0.44 1.76; O -0.58 -1.25 -1.54; O 1.78 0.47 -0.94; O -1.38 1.34 -0.86; O 0.30 -1.92 0.82; O -1.73 -0.06 1.49; Zn 0.47 2.32 1.85; Zn -1.67 -0.01 -2.51; Zn -1.27 -2.72 -0.36; O 1.03 2.92 0.13; Zn -3.03 0.69 0.20; Sn 1.00 -1.31 2.75"}, "highest_top": {"distance_from_the_lowest_site_Å": 3.9, "film's_bonds_changed_since_then": {"broken": {"Zn–O": 4, "Sn–O": 4}, "made": {"Zn–O": 5, "Sn–O": 2}}, "neighbours_Å": "O 1.92, O 1.95, O 2.00, O 2.13, O 2.43", "guest's_Bader_charge_e": 2.43, "cell's_moment_μB": 0, "film's_strain_energy_eV": 8.31, "atoms_within_3.6_Å_of_the_guest_xyz": "O 0.37 1.15 1.48; O -0.12 -1.88 -0.51; O 0.58 1.26 -1.44; O -1.64 0.19 -1.34; O 2.32 -0.72 0.11; Zn 1.83 -0.02 2.21; O -2.43 0.19 1.57; Sn -0.89 -1.22 -2.53; Sn 1.78 -2.39 -1.09; Sn -1.00 2.58 -1.56; Zn -1.18 1.21 2.79; O 1.00 -1.70 2.63; O 1.11 -1.42 -2.83; Zn 1.61 2.91 0.96; O -0.19 3.51 0.02; O -1.47 -2.80 1.59"}, "hops": [{"top_eV": 3.14, "neighbours_at_the_top_Å": "O 1.95, O 1.95, O 2.01, O 2.31, O 2.33, O 2.48, O 2.63", "next_site_eV": 2.28, "neighbours_there_Å": "O 1.99, O 2.01, O 2.03, O 2.08, O 2.10, O 2.18", "guest_moves_Å": 2.4, "film's_largest_move_Å": 0.8}, {"top_is": "the highest point of a pull or a band, as no saddle converged", "neighbours_at_the_top_Å": "O 1.92, O 1.95, O 2.00, O 2.13, O 2.43", "next_site_eV": 2.55, "neighbours_there_Å": "O 1.96, O 2.02, O 2.07, O 2.14, O 2.20, O 2.31", "guest_moves_Å": 2.1, "film's_largest_move_Å": 2.1, "lesser_sites_passed": 2}, {"top_eV": 3.8, "neighbours_at_the_top_Å": "O 1.87, O 1.99, O 2.02, O 2.03, O 2.59, Zn 3.10", "next_site_eV": 2.19, "neighbours_there_Å": "O 1.92, O 1.98, O 2.08, O 2.10, O 2.34", "guest_moves_Å": 1.9, "film's_largest_move_Å": 3.2, "lesser_sites_passed": 4}, {"top_eV": 3.03, "neighbours_at_the_top_Å": "O 1.93, O 2.02, O 2.03, O 2.09", "next_site_eV": 1.31, "neighbours_there_Å": "O 2.03, O 2.04, O 2.05, O 2.05, O 2.10", "guest_moves_Å": 2.3, "film's_largest_move_Å": 2.9, "lesser_sites_passed": 2}, {"top_eV": 4.13, "top_is": "the highest point of a pull or a band, as no saddle converged", "neighbours_at_the_top_Å": "O 1.93, O 2.02, O 2.06, O 2.06, O 2.07, O 2.47", "next_site_eV": 0.54, "neighbours_there_Å": "O 1.97, O 2.05, O 2.07, O 2.07, O 2.17, O 2.22", "guest_moves_Å": 2.4, "film's_largest_move_Å": 3.7, "lesser_sites_passed": 6}, {"top_eV": 3.26, "neighbours_at_the_top_Å": "O 1.93, O 1.97, O 1.97, O 2.21, Zn 2.66", "next_site_eV": 3.08, "neighbours_there_Å": "O 1.93, O 2.00, O 2.04, O 2.05, O 2.29", "guest_moves_Å": 2.0, "film's_largest_move_Å": 0.6}], "film's_bonds_changed_at_the_end": {"broken": {"Zn–O": 21, "Sn–O": 5}, "made": {"Zn–O": 24, "Sn–O": 5}}, "lasting_change_in_the_film_eV": 0.49}}}, "doubts": ["Some of these results are doubtful; see the notes after them."], "notes_on_the_results": {"doubts": ["The highest top in cell 2 is the highest point of a pull or a band, as no saddle converged, so it's rough, and more often too high than too low."]}, "run_times": ["further relaxations at one charge, in r²SCAN at the searches' cutoff, in our DFT code, 2 runs (106 atoms): 76 to 85 s each on one H100.", "a stretch of the search for hops, in r²SCAN at the searches' cutoff, in our DFT code, 7 runs (106 atoms): 332 to 727 s each on one H100.", "searches for saddles and their ends with a learned potential, and not DFT, 6 runs (106 atoms): 387 to 720 s each on one shared H100.", "saddles from proposed paths, in r²SCAN at the searches' cutoff, in our DFT code, 3 runs (106 atoms): 105 to 304 s each on one H100.", "bands that could complete a lower chain, in r²SCAN at the searches' cutoff, in our DFT code, 3 runs (106 atoms): 23 to 36 s each on one H100.", "single points in r²SCAN, with the search for lower states, in our DFT code, 9 runs (105 to 106 atoms): 100 to 620 s each on 8 vCPUs (AMD EPYC 9755).", "single points in r²SCAN, then r²SCAN+rVV10, then PBEsol, with the search for lower states, in our DFT code, 4 runs (106 atoms): 123 to 183 s each on 8 vCPUs (AMD EPYC 9755).", "single points in HSE06, then DD-PBE0, with the search for lower states, in our DFT code, 4 runs (106 atoms): 30 to 50 s each on one H100.", "relaxations of the film with the guest taken out, in r²SCAN at the searches' cutoff, in our DFT code, 3 runs (105 atoms): 325 to 958 s each on 4 vCPUs (AMD EPYC 9755)."]}